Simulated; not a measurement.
{"formula": "Au5Zn2In", "space_group": "Cmmm", "property": "relaxed structure and formation energy", "method": {"name": "r²SCAN", "program": "dft", "known_error": "On alloys and other crystals with few anions or none in our tests, it missed measured formation enthalpies by 0.05 eV per atom and volumes by 1.5% on average. Its competing phases and elements may have used any of our builds. Put on one zero, their energies agreed within 0.13 meV per atom in nine of ten, but about one magnetic run in fifty ended in another state."}, "notes": ["The values with spin–orbit coupling rest on a further run, with no atom moved. All the others leave it out.", "The hull is built from a list of measured and predicted phases of these elements, in the same method. Most of those were relaxed by a learned potential and then loosely by DFT, which in a few left the potential's cell as it was.", "In our tests the cohesive energies of 22 transition metals missed by 0.4 eV per atom on average, and a compound carries its elements' errors in proportion.", "The states at the Fermi level are averaged over about 0.1 eV.", "A label such as Au1 counts that element's sites, in the structure's order.", "The formation energy is relative to fcc Au, hcp Zn and tetragonal In.", "Our list of phases has no other structure of this formula, so none was compared."], "values": {"formation_energy_eV_per_atom": -0.169, "energy_above_hull_meV_per_atom": 34, "cohesive_energy_eV_per_atom": 2.98, "band_gap_eV": 0.0, "states_at_fermi_level_per_eV_per_atom": 0.22, "unenhanced_sommerfeld_coefficient_mJ_per_K2_per_mol_of_atoms": 0.53, "density_g_per_cm3": 14.84, "volume_Å3_per_atom": 17.21, "magnetic_order": "none", "formation_energy_with_spin_orbit_eV_per_atom": -0.174, "band_gap_with_spin_orbit_eV": 0.0, "states_at_fermi_level_with_spin_orbit_per_eV_per_atom": 0.22, "dimensions_of_bonding": 3, "is_polar": false, "nearest_neighbours_Å": {"Au–Zn": 2.61, "Au–In": 2.85}, "neighbours": {"Au1": "6 Zn (2 at 2.61, 2 at 2.81 and 2 at 2.90 Å) and 7 Au (1 at 2.95, 2 at 2.97 and 4 at 2.99 Å)", "Au2": "2 Zn at 2.65 Å, 4 In (2 at 2.85 and 2 at 2.89 Å) and 7 Au (1 at 2.90, 4 at 3.18 and 2 at 3.27 Å)", "Au3": "2 Zn at 2.73 Å, 8 Au (4 at 2.82, 2 at 2.97 and 2 at 3.27 Å) and 2 In at 2.98 Å", "Au4": "4 Zn (2 at 2.77 and 2 at 2.82 Å), 6 Au (2 at 2.82, 2 at 2.99 and 2 at 3.18 Å) and 2 In at 2.98 Å [distorted cuboctahedron]", "Zn1": "10 Au at 2.73 to 2.90 Å and 2 Zn at 3.22 Å [distorted cuboctahedron]", "Zn2": "8 Au (2 at 2.61, 2 at 2.65 and 4 at 2.82 Å) and 2 Zn at 3.22 Å", "In": "10 Au (2 at 2.85, 2 at 2.89 and 6 at 2.98 Å)"}, "shortest_distances_of_other_pairs_Å": {"Zn–In": 3.35, "In–In": 3.54}, "lowest_mixture_of_other_formulas": [{"formula": "Au5Zn3", "space_group": "Ibam", "share_of_atoms": 0.5, "formation_energy_eV_per_atom": -0.192, "structure_is_from": "the Materials Project"}, {"formula": "AuIn", "space_group": "Cmcm", "share_of_atoms": 0.25, "formation_energy_eV_per_atom": -0.28, "structure_is_from": "our own calculations"}, {"formula": "Au3Zn", "space_group": "Cmce", "share_of_atoms": 0.25, "formation_energy_eV_per_atom": -0.149, "structure_is_from": "the Materials Project"}], "energy_above_that_mixture_meV_per_atom": 34}, "structure": {"cell": {"a": 7.362, "b": 8.545, "c": 8.754}, "sites": [["Au", "4g", 0.3, 0, 0], ["Au", "4h", 0.303, 0, 0.5], ["Au", "4k", 0, 0, 0.2266], ["Au", "8m", 0.25, 0.25, 0.2349], ["Zn", "4i", 0, 0.2201, 0], ["Zn", "4l", 0, 0.5, 0.2462], ["In", "4j", 0, 0.207, 0.5]], "relaxed_in": "r²SCAN", "before_relaxation": {"source": "a calculated one from the Alexandria database", "space_group": "Cmmm", "cell": {"a": 8.151, "b": 8.363, "c": 8.352}, "sites": [["Au", "4g", 0.2902, 0, 0], ["Au", "4h", 0.2964, 0, 0.5], ["Au", "4k", 0, 0, 0.218], ["Au", "8m", 0.25, 0.25, 0.2431], ["Zn", "4i", 0, 0.239, 0], ["Zn", "4l", 0, 0.5, 0.2448], ["In", "4j", 0, 0.2105, 0.5]]}}, "notes_on_the_results": {"notes": ["DFT reaches this structure both by itself and after a learned potential has taken the relaxation's first steps. No distortion of lower symmetry was looked for, except any that an order of spins or orbitals brings, so the crystal may be unstable against one.", "No lower state came from starting with parallel spins.", "Its electrons could fill whole bands, but these overlap the next by at least 1.77 eV."]}, "run_times": {"relaxation_and_ground_state": ["The learned potential PET-MAD, first guess at the structure, which DFT may not use (16 atoms): 15 s on 4 vCPUs (AMD EPYC).", "r²SCAN single point, 3 runs (16 atoms): from 17 s (144 k-points, light settings) to 42 s (32 k-points, spin-polarised) on 4 vCPUs (Intel Xeon), summing to 97 s.", "r²SCAN single point, 3 runs (16 atoms): from 19 s to 27 s (both of those: 144 k-points, spin-polarised, light settings) on 16 vCPUs (Intel Xeon), summing to 69 s.", "r²SCAN relaxation, 4 runs (16 atoms): from 6 s (75 k-points, 4 steps) to 61 s (360 k-points, 6 steps) on 16 vCPUs (Intel Xeon), summing to 1.9 min.", "r²SCAN single point with band energies (16 atoms, 192 k-points, bands at 172 k-points): 43 s on 16 vCPUs (Intel Xeon).", "r²SCAN single point with density of states (16 atoms, 64 k-points, 512-point k-mesh for the density of states): 31 s on 16 vCPUs (Intel Xeon).", "r²SCAN+SOC single point with density of states (16 atoms, 64 k-points, 512-point k-mesh for the density of states): 72 s on 16 vCPUs (Intel Xeon).", "Together these used 96 vCPU-minutes."]}}